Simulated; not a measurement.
{"material": "amorphous Zn₄₈In₃₈Sn₁₄ oxide", "family": "amorphous oxide semiconductors", "design": {"base": "Zn", "second": "Sn", "second_percent": 14, "third": "In", "third_percent": 38, "fourth": null, "fourth_percent": 0}, "nominal_atomic_percent": {"In": 16.31, "O": 57.08, "Sn": 6.01, "Zn": 20.6}, "method": "One cell of this glass, which learned potentials quenched from the melt and DFT then relaxed. One cell's values scatter about the glass's. Springs kept the hot anions from pairing. So fast a quench leaves more disorder than a real glass has, and the composition may really crystallise or unmix. VASP then calculated the cells in r²SCAN+rVV10 at one k-point, without spin. A cell counts as relaxed if no force is over 0.15 eV/Å. A learned potential proposes how the ions follow a strain or a field, and directions in which it slides are pinned. That can leave one cell's modulus a fifth too high. The moduli are Voigt's averages, an upper bound. Neighbours are counted within 1.32 times the cation's usual distance to its three nearest anions, and their means are over the cations. The mean bond length averages each kind of bond's median. The formation energy is from the elements' crystals and molecules, whose runs had their own cutoff and k-meshes, with no correction. The electrons' responses are plain r²SCAN's. ε∞ is from our DFT code, by perturbation theory on a 3×3×3 mesh, with the cells as VASP had relaxed them. The ions' part of κ is VASP's, with Born charges from a finite field at one k-point. The spectrum is VASP's, of independent electrons on a 3×3×3 mesh, with the empty bands raised by HSE06's shift. Tauc's line is fitted where α is 30,000 to 200,000 per cm, and no gap is given where it ends well below the cells' lowest transitions. The index is at 633 nm, from our DFT code's ε∞, with that spectrum's dispersion.", "check_against_measurements": {"summary": "Against measurements on dense films and bulk glasses of oxides and oxynitrides, this method's mean error, and its root-mean-square error in a change, were: density 1% low and 5% (45 cases); Young's modulus 18% low and 21% (29 cases); index 1% high and 3% (34 cases); dielectric constant κ 3% low and 37% (76 cases); Tauc gap 13% low and 23% (31 cases, and 1 with no value). Over amorphous materials of all sorts, they were 1% high and 2% for 50 bond lengths, and 1% high and 13% for 53 coordination numbers. No formation energy or thermal conductivity was compared. Those cases had ε∞ from VASP's finite field at one k-point, so the index and κ with our DFT code's ε∞ haven't been compared with measurements.", "properties": {"density": {"bar": "met", "least_change_taken_as_resolved": "12%"}, "Young's modulus": {"bar": "missed, with an error in a change of 21% (23% among films), against a bar of 11% and 64% for predicting no change", "least_change_taken_as_resolved": "26%"}, "refractive index": {"bar": "missed, with an error in a change of 4.1% among films, against a bar of 3.5% and 19% for predicting no change", "least_change_taken_as_resolved": "7%"}, "dielectric constant κ": {"bar": "missed, with an error in a change of 37% (45% among films), against a bar of 15% and 90% for predicting no change", "least_change_taken_as_resolved": "57%"}, "mean bond length": {"bar": "missed, with an error in a change of 2.7% among films, against a bar of 2% and 22% for predicting no change", "least_change_taken_as_resolved": "4%"}, "mean coordination number": {"bar": "missed, with an error in a change of 13% (15% among films), against a bar of 10% and 69% for predicting no change", "least_change_taken_as_resolved": "17%"}}}, "atoms_in_the_cell": {"In": 16, "O": 57, "Sn": 6, "Zn": 21}, "density_g_per_cm3": 6.347, "youngs_modulus_gpa": 105.744, "mean_coordination": 4.907, "mean_bond_length_angstrom": 2.071, "formation_energy_ev_per_atom": -1.688, "static_dielectric_constant": 15.004, "refractive_index": 2.18, "bulk_modulus_gpa": 103.713, "shear_modulus_gpa": 39.751, "electronic_dielectric_constant": 4.426, "hse06_gap_between_levels_at_gamma_ev": 2.174, "failures": [], "structure_from_the_learned_potential": {"cubic_cell_side_angstrom": 10.842, "positions_angstrom": {"In": [[1.357, 9.542, 6.902], [9.156, 10.155, 7.389], [0.508, 4.528, 6.626], [2.065, 7.078, 4.528], [2.383, 10.397, 0.737], [0.466, 1.839, 8.981], [1.133, 2.241, 1.318], [4.833, 2.939, 0.723], [2.437, 6.914, 9.15], [0.553, 1.451, 4.71], [4.533, 0.542, 2.935], [2.885, 5.599, 1.216], [4.131, 5.556, 6.701], [7.426, 5.348, 5.519], [3.268, 1.957, 6.427], [0.058, 7.219, 1.575]], "O": [[3.45, 9.703, 2.342], [2.576, 2.031, 8.447], [3.927, 4.549, 10.377], [8.831, 2.981, 2.067], [8.557, 3.098, 10.017], [9.242, 8.845, 9.179], [6.503, 4.204, 4.122], [9.903, 3.229, 4.864], [5.36, 9.919, 4.402], [1.008, 3.745, 2.762], [6.289, 9.102, 1.112], [3.941, 4.203, 2.301], [3.182, 1.548, 1.294], [5.641, 7.092, 3.014], [5.495, 2.184, 9.634], [0.339, 6.205, 5.358], [0.205, 10.774, 8.204], [4.141, 7.145, 0.326], [4.341, 6.694, 8.484], [5.972, 1.646, 1.915], [1.912, 6.854, 2.529], [3.527, 10.022, 9.887], [0.479, 0.71, 2.738], [0.812, 0.712, 10.726], [1.714, 3.081, 5.501], [10.608, 8.426, 3.437], [8.572, 6.735, 6.647], [9.813, 0.567, 5.725], [8.926, 8.256, 1.295], [7.031, 1.344, 5.473], [6.323, 4.935, 0.856], [1.03, 3.417, 10.368], [6.592, 7.792, 9.57], [6.649, 10.521, 9.57], [7.809, 8.331, 4.313], [9.866, 5.366, 1.292], [4.518, 0.334, 7.183], [7.267, 9.437, 6.756], [0.559, 9.181, 0.882], [2.199, 5.159, 7.801], [8.837, 0.064, 0.55], [8.875, 5.82, 3.908], [7.684, 3.763, 6.88], [6.691, 5.119, 8.803], [4.026, 2.018, 4.357], [10.21, 5.489, 8.573], [8.463, 10.794, 3.229], [4.752, 3.515, 6.726], [5.864, 6.693, 6.149], [2.104, 0.238, 5.674], [1.33, 6.283, 10.798], [10.347, 8.661, 6.418], [8.143, 1.115, 7.941], [10.315, 2.931, 7.516], [1.07, 8.275, 8.601], [2.85, 8.365, 5.942], [3.318, 5.471, 4.824]], "Sn": [[9.97, 10.066, 2.179], [5.523, 6.038, 10.093], [8.737, 2.178, 6.266], [9.893, 4.263, 3.112], [9.559, 7.499, 4.948], [7.862, 9.248, 10.626]], "Zn": [[10.729, 4.96, 10.364], [7.841, 1.328, 2.075], [7.371, 10.329, 4.763], [6.402, 0.19, 7.469], [3.937, 9.991, 5.69], [5.997, 3.416, 8.204], [5.63, 5.18, 2.772], [4.605, 8.27, 1.905], [5.763, 2.695, 4.956], [5.191, 9.197, 10.153], [2.857, 3.76, 3.934], [8.078, 4.144, 0.696], [7.55, 1.456, 9.85], [10.062, 7.328, 8.06], [2.64, 3.81, 9.175], [0.141, 9.655, 9.852], [6.953, 7.639, 7.58], [4.093, 0.856, 9.106], [8.597, 4.398, 8.557], [5.829, 8.009, 4.748], [7.372, 7.966, 2.447]]}}, "structure_relaxed_by_dft": {"cubic_cell_side_angstrom": 10.815, "positions_angstrom": {"In": [[1.368, 9.514, 6.911], [9.129, 10.118, 7.372], [0.514, 4.53, 6.62], [2.071, 7.074, 4.511], [2.368, 10.37, 0.737], [0.439, 1.847, 8.972], [1.13, 2.246, 1.317], [4.832, 2.935, 0.718], [2.46, 6.935, 9.156], [0.55, 1.436, 4.712], [4.527, 0.532, 2.92], [2.838, 5.554, 1.211], [4.116, 5.557, 6.691], [7.403, 5.331, 5.499], [3.257, 1.949, 6.407], [0.049, 7.203, 1.565]], "O": [[3.423, 9.674, 2.347], [2.552, 2.02, 8.42], [3.924, 4.537, 10.345], [8.856, 2.958, 2.039], [8.579, 3.097, 9.981], [9.214, 8.816, 9.157], [6.507, 4.18, 4.091], [9.865, 3.209, 4.838], [5.349, 9.893, 4.383], [1.025, 3.781, 2.733], [6.258, 9.088, 1.12], [3.931, 4.185, 2.288], [3.182, 1.542, 1.276], [5.625, 7.071, 3.011], [5.489, 2.171, 9.615], [0.347, 6.18, 5.325], [0.198, 10.758, 8.179], [4.107, 7.119, 0.326], [4.351, 6.703, 8.463], [5.965, 1.633, 1.896], [1.898, 6.832, 2.521], [3.489, 9.97, 9.849], [0.482, 0.719, 2.737], [0.791, 0.715, 10.708], [1.703, 3.076, 5.49], [10.585, 8.417, 3.43], [8.556, 6.703, 6.634], [9.769, 0.543, 5.695], [8.897, 8.229, 1.284], [7.01, 1.336, 5.462], [6.317, 4.913, 0.85], [1.046, 3.419, 10.347], [6.589, 7.758, 9.566], [6.617, 10.485, 9.544], [7.795, 8.306, 4.311], [9.819, 5.358, 1.273], [4.498, 0.336, 7.174], [7.236, 9.41, 6.746], [0.562, 9.159, 0.887], [2.198, 5.177, 7.782], [8.812, 0.073, 0.533], [8.855, 5.81, 3.889], [7.653, 3.748, 6.859], [6.663, 5.1, 8.767], [4.007, 2.003, 4.338], [10.189, 5.464, 8.532], [8.438, 10.762, 3.214], [4.73, 3.509, 6.7], [5.852, 6.668, 6.135], [2.097, 0.224, 5.662], [1.309, 6.278, 10.765], [10.336, 8.635, 6.406], [8.131, 1.11, 7.931], [10.301, 2.914, 7.472], [1.068, 8.265, 8.603], [2.861, 8.329, 5.953], [3.322, 5.465, 4.807]], "Sn": [[9.952, 10.045, 2.176], [5.511, 6.019, 10.074], [8.714, 2.168, 6.248], [9.876, 4.26, 3.103], [9.544, 7.48, 4.94], [7.831, 9.219, 10.601]], "Zn": [[10.697, 4.944, 10.328], [7.832, 1.333, 2.059], [7.361, 10.301, 4.761], [6.374, 0.192, 7.474], [3.931, 9.966, 5.675], [5.983, 3.382, 8.167], [5.607, 5.167, 2.768], [4.57, 8.237, 1.904], [5.746, 2.683, 4.932], [5.16, 9.162, 10.129], [2.851, 3.756, 3.926], [8.082, 4.148, 0.688], [7.548, 1.452, 9.836], [10.045, 7.307, 8.054], [2.643, 3.807, 9.131], [0.123, 9.646, 9.835], [6.928, 7.612, 7.571], [4.065, 0.853, 9.095], [8.553, 4.414, 8.528], [5.817, 7.992, 4.747], [7.347, 7.952, 2.448]]}}, "run_times": ["r²SCAN response to a field in our DFT code, 4 runs (98 to 100 atoms): 28 to 31 s each on one H100."]}